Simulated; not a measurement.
{"title": "GaCH₃(g) + H* → GaH(CH₃)*, at a surface N atom on H-covered AlN(000-1)", "sort": "insertion in a surface bond", "process": "epitaxy on AlN from the vapour, or its doping, pretreatment or contamination", "equation": "GaCH₃(g) + H* → GaH(CH₃)*", "surface": "H-covered AlN(000-1): the face that ends in N. Three top atoms in four bear H. The site is a surface N atom. In the equation, * marks a group on the surface.", "molecules": ["monomethylgallium"], "series": [{"series": "insertion in a surface bond, as the crystal changes (reaction: GaCH₃(g) + H* → GaH(CH₃)*; face: (000-1); cover of the other sites: H; at a surface N atom, with one top atom in four uncovered)", "what_changes": "the crystal", "here": "AlN"}, {"series": "insertion in a surface bond, as the face changes (reaction: GaCH₃(g) + H* → GaH(CH₃)*; crystal: AlN; cover of the other sites: H)", "what_changes": "the face", "here": "(000-1), at a surface N atom, with one top atom in four uncovered"}, {"series": "insertion in a surface bond, as the reaction changes (crystal: AlN; face: (000-1); cover of the other sites: H; at a surface N atom, with one top atom in four uncovered)", "what_changes": "the reaction", "here": "GaCH₃(g) + H* → GaH(CH₃)*"}], "method": {"slab": "The slab has 8 atomic layers, and was built at the bulk's r²SCAN+rVV10 lattice constants. Its lowest two layers are held, as is the underside's ending of H on three dangling bonds in four and NH₃ on the fourth. The top's reconstruction and cover were chosen, and weren't tested against others. For this record DFT relaxed all but the 45 held atoms of the slab's 126 (Al₄₈N₅₁H₂₇), in a periodic cell of 10.75 by 10.75 Å at 120° (1.00 nm²) that is 27.5 Å high.", "dft": "Plane-wave PAW DFT in our DFT code, with a cutoff of 510 eV (around which the plane waves fade out), a 2×2 mesh of k-points shifted from Γ by 0.5 and 0.5 of a step, Gaussian smearing of 0.02 eV and a dipole correction. Each gas is one molecule in a box, at the same cutoff. Structures were converged on r²SCAN+rVV10's own forces, to 0.03 eV/Å unless a doubt says otherwise, by our optimiser, in which a learned potential only chooses the next point. Each energy is then a single point with a search for lower electronic states, magnetic ones included. The values in HSE06-D3(BJ), rev-vdW-DF2, RPBE and ωB97M-V are such single points on r²SCAN+rVV10's structures, and not those methods' own minima or saddles. RPBE has no dispersion term, so can put a state that dispersion binds, as it does a large adsorbed molecule, far too high.", "search": "Paths were searched with the potential PET-MAD (PET-MAD-S 1.6, learned from r²SCAN without spin), with D3(BJ) added. From 1 choice of reacting atoms it relaxed 112 poses with the bonds half made, tried to climb from 16 of them to saddles, and drove the bonds from 10 other starts, and found 13 paths, repeats included. 2 of the lowest paths were then tried in DFT. The record gives one that runs downhill from the gas if there is one, and otherwise the lowest, preferring those without side reactions. Each saddle has a negative curvature in DFT, and was followed down on both sides. A lower path, or another reaction altogether, may exist. Any barrier between the gas and the path's start wasn't searched for in DFT.", "zero_point_terms": "They are harmonic, from the vibrations of 10 atoms at and around the reacting bonds, with all the others held. Each is for r²SCAN+rVV10's own states, and needn't suit a method whose value is between others.", "warnings": "The optimiser's points go through the program's interface for dynamics, which can warn of a trajectory's energy whenever the search jumps to an unrelated structure. A real change of electronic state at a given structure shows against its single point, and is then listed as a doubt."}, "known_errors": ["This sort of step hasn't been checked against measurements. Where 17 of our saddles' energies from the gas were set against experiments, mostly for small molecules on silicon and metals, r²SCAN+rVV10 was off by 0.38 eV on average (70% of their mean size), and too low in 16. On the same structures the error was 0.30 eV (55%) in rev-vdW-DF2, 0.28 eV (51%) in RPBE.", "In 94 random steps of this kind, a second search with two to four times the tries found a path more than 0.1 eV lower, or one with no barrier, in 6, where barriers averaged 1.0 eV. Six slower ones hadn't ended, and neither search can find a mechanism that wasn't among its routes.", "On our structures, mostly of non-metals, VASP's single points repeated 133 of r²SCAN+rVV10's barriers to 0.008 eV on average (1% of their mean size), and 159 reaction energies to 0.012 eV (1%). A finer k-mesh moved such values by under 0.01 eV on average (under 1%), and by 0.17 eV at most.", "Energies are electronic ones, extrapolated to no smearing, with no zero-point, thermal or entropy terms and no spin–orbit coupling. They hold for this slab and coverage, and the slab's size wasn't varied for this case."], "reacting_bonds": {"site_and_mechanism": "the Ga atom enters the N–H bond", "bonds_to_form": ["Ga127–N5", "Ga127–H125"], "bonds_to_break": ["N5–H125"]}, "outcome": "One saddle was found on the path.", "values": [{"quantity": "barrier", "definition": "The energy of the saddle less that of the path's start.", "eV": {"r²SCAN+rVV10": 1.06, "HSE06-D3(BJ)": 1.18, "rev-vdW-DF2": 1.07, "RPBE": 1.05, "ωB97M-V": 1.36}, "agreement": "The slab's 4 methods with dispersion span 0.30 eV, or 28% of r²SCAN+rVV10's value.", "zero_point_term_to_add_eV": {"r²SCAN+rVV10": -0.15}}, {"quantity": "saddle's energy from the gas", "definition": "The energy of the saddle less that of the reactants apart. It's negative where the saddle lies below the gas's level.", "eV": {"r²SCAN+rVV10": -0.22, "HSE06-D3(BJ)": -0.19, "rev-vdW-DF2": -0.01, "RPBE": 0.62, "ωB97M-V": 0.19}, "agreement": "The slab's 4 methods with dispersion disagree on the sign, and span 0.41 eV, or 186% of r²SCAN+rVV10's value. RPBE, without dispersion, has the opposite sign to r²SCAN+rVV10.", "zero_point_term_to_add_eV": {"r²SCAN+rVV10": -0.1}}, {"quantity": "reverse barrier", "definition": "The energy of the saddle less that of the path's end.", "eV": {"r²SCAN+rVV10": 1.4, "HSE06-D3(BJ)": 1.46, "rev-vdW-DF2": 1.21, "RPBE": 1.23, "ωB97M-V": 1.6}, "agreement": "The slab's 4 methods with dispersion span 0.39 eV, or 28% of r²SCAN+rVV10's value.", "zero_point_term_to_add_eV": {"r²SCAN+rVV10": -0.09}}, {"quantity": "adsorption energy", "definition": "The energy of the path's start less that of the reactants apart. It's negative where the gas binds, before it reacts. Only places near the reacting sites were searched.", "eV": {"r²SCAN+rVV10": -1.29, "HSE06-D3(BJ)": -1.37, "rev-vdW-DF2": -1.08, "RPBE": -0.43, "ωB97M-V": -1.17}, "agreement": "The slab's 4 methods with dispersion agree on the sign, and span 0.29 eV, or 22% of r²SCAN+rVV10's value. RPBE, without dispersion, has the same sign as r²SCAN+rVV10.", "zero_point_term_to_add_eV": {"r²SCAN+rVV10": 0.06}}, {"quantity": "reaction energy", "definition": "The energy of the path's end less that of the reactants apart. It's negative where the step releases energy. The product is the minimum in which this path ends, and may not be the lowest.", "eV": {"r²SCAN+rVV10": -1.62, "HSE06-D3(BJ)": -1.64, "rev-vdW-DF2": -1.22, "RPBE": -0.61, "ωB97M-V": -1.42}, "agreement": "The slab's 4 methods with dispersion agree on the sign, and span 0.42 eV, or 26% of r²SCAN+rVV10's value. RPBE, without dispersion, has the same sign as r²SCAN+rVV10.", "zero_point_term_to_add_eV": {"r²SCAN+rVV10": -0.01}}], "rate_constants": {"about": "log₁₀ of rates in s⁻¹ over one saddle at one site, by harmonic transition-state theory. Each takes its method's energies, and r²SCAN+rVV10's quantum vibrations of the atoms that the zero-point terms cover, with those under 50 cm⁻¹ raised to that. The spread is that of the methods with dispersion. It isn't the whole error, since tunnelling, other paths, anharmonic motion and the other atoms' entropy are left out. None is given where a barrier is too low for the theory, or from a molecule that the method binds by under 3kT. They haven't been checked against measurements, and aren't rates of growth or etching.", "tables": [{"of": "From the gas over the saddle. It's for a free site and an ideal gas at 1 Torr, and holds while adsorbed molecules mostly desorb again. None is given where they would mostly fill the site.", "rates": [{"celsius": 1100, "log10_per_second": {"r²SCAN+rVV10": 3.4, "HSE06-D3(BJ)": 3.2, "rev-vdW-DF2": 2.6, "RPBE": 0.2, "ωB97M-V": 1.8}, "spread_in_decades": 1.6}, {"celsius": 1350, "log10_per_second": {"r²SCAN+rVV10": 3.3, "HSE06-D3(BJ)": 3.2, "rev-vdW-DF2": 2.7, "RPBE": 0.7, "ωB97M-V": 2.0}, "spread_in_decades": 1.3}, {"celsius": 1600, "log10_per_second": {"r²SCAN+rVV10": 3.3, "HSE06-D3(BJ)": 3.2, "rev-vdW-DF2": 2.7, "RPBE": 1.0, "ωB97M-V": 2.2}, "spread_in_decades": 1.1}]}, {"of": "From the path's start over the saddle. The molecule can desorb instead, so this doesn't rank gases by how readily they react.", "rates": [{"celsius": 1100, "log10_per_second": {"r²SCAN+rVV10": 9.6, "HSE06-D3(BJ)": 9.2, "rev-vdW-DF2": 9.6, "RPBE": 9.7, "ωB97M-V": 8.5}, "spread_in_decades": 1.1}, {"celsius": 1350, "log10_per_second": {"r²SCAN+rVV10": 10.2, "HSE06-D3(BJ)": 9.8, "rev-vdW-DF2": 10.2, "RPBE": null, "ωB97M-V": 9.3}, "spread_in_decades": 0.9}, {"celsius": 1600, "log10_per_second": {"r²SCAN+rVV10": 10.6, "HSE06-D3(BJ)": 10.3, "rev-vdW-DF2": 10.6, "RPBE": null, "ωB97M-V": 9.8}, "spread_in_decades": 0.8}]}, {"of": "Backwards from the path's end over the saddle.", "rates": [{"celsius": 1100, "log10_per_second": {"r²SCAN+rVV10": 9.0, "HSE06-D3(BJ)": 8.7, "rev-vdW-DF2": 9.6, "RPBE": 9.6, "ωB97M-V": 8.2}, "spread_in_decades": 1.4}, {"celsius": 1350, "log10_per_second": {"r²SCAN+rVV10": 9.7, "HSE06-D3(BJ)": 9.5, "rev-vdW-DF2": 10.3, "RPBE": 10.2, "ωB97M-V": 9.1}, "spread_in_decades": 1.2}, {"celsius": 1600, "log10_per_second": {"r²SCAN+rVV10": 10.3, "HSE06-D3(BJ)": 10.1, "rev-vdW-DF2": 10.8, "RPBE": 10.7, "ωB97M-V": 9.7}, "spread_in_decades": 1.1}]}]}, "states": {"about": "All of these are r²SCAN+rVV10's, unless a key names another method. An atom's number is its place in the cell, and a bonded neighbour is any atom within about 1.3 times the sum of the covalent radii, which at a saddle can be a mere contact. Energies count from the surface before the step, with any arriving gas far away. An imaginary wavenumber is from DFT's curvature along a direction that the optimiser's model gave, so its size is a lower limit. Stiff vibrations are the harmonic ones above 1300 cm⁻¹, of the atoms around the reacting bonds alone. A slab's gap and edges are those of the whole thin slab at its k-points, surface states and underside included, so they aren't the material's own. Those points omit Γ, so they can overstate even the slab's gap, and serve only to compare states. Where a molecule has no bound empty level, its LUMO is a state of its box. The dipole is the whole cell's, and is positive where its positive end is on top.", "in_order": [{"state": "the surface before the step", "is": "a minimum", "lengths_Å": {"N5–H125": 1.02}, "stiff_vibrations_per_cm": [3429], "bonded_neighbours_Å": {"N5": "H125 1.02, Al18 1.89, Al19 1.91, Al15 1.91", "H125": "N5 1.02"}, "bader_charges_e": {"N5": -2.03, "H125": 0.34}, "gap_eV": {"r²SCAN+rVV10": 3.64, "HSE06-D3(BJ)": 4.09}, "band_edges_from_the_vacuum_eV": {"r²SCAN+rVV10": {"highest_filled": -4.29, "lowest_empty": -0.66}, "HSE06-D3(BJ)": {"highest_filled": -4.77, "lowest_empty": -0.68}}, "dipole_e_Å": 1.01}, {"state": "the arriving gas", "is": "a molecule of GaCH₃", "stiff_vibrations_per_cm": [1423, 1423, 2990, 3071, 3072], "bonded_neighbours_Å": {"Ga127": "C128 2.02"}, "bader_charges_e": {"Ga127": 0.51}, "homo_lumo_gap_eV": {"r²SCAN+rVV10": 3.1, "HSE06-D3(BJ)": 3.63}}, {"state": "the path's start", "is": "a minimum", "energy_eV": -1.29, "lengths_Å": {"Ga127–N5": 3.49, "Ga127–H125": 2.91, "N5–H125": 1.03}, "stiff_vibrations_per_cm": [1440, 1453, 2959, 3035, 3078, 3337], "bonded_neighbours_Å": {"N5": "H125 1.03, Al18 1.88, Al15 1.89, Al19 1.90", "H125": "N5 1.03", "Ga127": "C128 2.06, N1 2.15"}, "bader_charges_e": {"N5": -2.08, "H125": 0.36, "Ga127": 0.46, "sum over the atoms from the gas": -0.09}, "gap_eV": {"r²SCAN+rVV10": 2.21, "HSE06-D3(BJ)": 2.75}, "dipole_e_Å": 0.37, "other_bonds_since_the_reactants": "N1–Ga127 formed"}, {"state": "the saddle", "is": "a saddle", "energy_eV": -0.22, "lengths_Å": {"Ga127–N5": 3.12, "Ga127–H125": 1.75, "N5–H125": 1.59}, "angles_deg": {"H125–N5–Ga127": 22, "N5–H125–Ga127": 138}, "imaginary_wavenumber_per_cm": 1015, "stiff_vibrations_per_cm": [1437, 1449, 2996, 3065, 3115], "bonded_neighbours_Å": {"N5": "Al18 1.83, Al15 1.83, Al19 1.86", "H125": "Ga127 1.75", "Ga127": "H125 1.75, N1 1.99, C128 1.99"}, "bader_charges_e": {"N5": -2.26, "H125": 0.0, "Ga127": 0.88, "sum over the atoms from the gas": 0.42}, "gap_eV": {"r²SCAN+rVV10": 2.43, "HSE06-D3(BJ)": 3.04}, "dipole_e_Å": 0.78, "other_bonds_since_the_reactants": "N1–Ga127 formed"}, {"state": "the path's end", "is": "a minimum", "energy_eV": -1.62, "lengths_Å": {"Ga127–N5": 2.08, "Ga127–H125": 1.58, "N5–H125": 3.0}, "stiff_vibrations_per_cm": [1460, 1472, 1844, 3013, 3084, 3104], "bonded_neighbours_Å": {"N5": "Al18 1.87, Al15 1.87, Al19 1.92, Ga127 2.08", "H125": "Ga127 1.58", "Ga127": "H125 1.58, C128 1.98, N5 2.08, N1 2.14"}, "bader_charges_e": {"N5": -2.31, "H125": -0.44, "Ga127": 1.37, "sum over the atoms from the gas": 0.93}, "gap_eV": {"r²SCAN+rVV10": 3.92, "HSE06-D3(BJ)": 4.43}, "dipole_e_Å": 0.67, "other_bonds_since_the_reactants": "N1–Ga127 formed"}]}, "structures": {"about": "Positions in Å of the reacting groups and the atoms that hold them, with the vacuum along +z. The slab is periodic in its plane, so two bonded atoms may be printed a cell apart. The minima and saddles are r²SCAN+rVV10's.", "the path's start": "N1 1.79 0.00 16.37; N5 1.80 3.11 16.32; Al15 0.92 1.53 15.76; Al18 3.58 3.11 15.74; Al19 0.93 4.71 15.77; H125 1.79 3.04 17.34; Ga127 1.63 0.37 18.48; C128 1.87 -1.53 19.22; H129 1.94 -1.47 20.31; H130 1.00 -2.17 19.00; H131 2.76 -2.06 18.86", "the saddle": "N1 1.79 0.02 16.37; N5 1.80 3.07 16.33; Al15 0.92 1.59 15.70; Al18 3.53 3.11 15.75; Al19 0.96 4.66 15.83; H125 1.78 2.29 17.71; Ga127 1.80 0.62 18.26; C128 1.87 -1.03 19.38; H129 1.92 -0.82 20.45; H130 0.98 -1.64 19.18; H131 2.74 -1.64 19.11", "the path's end": "N1 1.80 0.12 16.41; N5 1.80 2.98 16.41; Al15 0.88 1.56 15.61; Al18 3.55 3.10 15.75; Al19 0.97 4.62 15.87; H125 0.46 1.56 18.69; Ga127 1.86 1.59 17.96; C128 3.39 1.57 19.22; H129 4.03 2.45 19.14; H130 2.97 1.56 20.23; H131 4.02 0.68 19.11"}, "run_times": ["relaxations with the learned potential PET-MAD and D3(BJ) (126 atoms): 39 s on 8 vCPUs (AMD EPYC).", "search for the step's paths with the learned potential PET-MAD and D3(BJ) (131 atoms): 2,648 s on 16 vCPUs (AMD EPYC).", "r²SCAN+rVV10 relaxation in our DFT code, with the learned potential PET-MAD choosing the steps, 3 runs (126 to 131 atoms): 34 to 119 s each on 16 vCPUs (AMD EPYC).", "r²SCAN+rVV10 single point in our DFT code, with a search for lower electronic states, 6 runs (126 to 131 atoms): 57 to 324 s each on 16 vCPUs (AMD EPYC, Intel Xeon, Intel Xeon Platinum 8259CL).", "r²SCAN+rVV10 relaxation of a molecule in our DFT code, with the learned potential PET-MAD choosing the steps (5 atoms): 16 s on 8 vCPUs (AMD EPYC).", "r²SCAN+rVV10 single point of a molecule in our DFT code, with a search for lower electronic states (5 atoms): 24 s on 8 vCPUs (AMD EPYC).", "r²SCAN+rVV10 search for saddles and their ends in our DFT code, with the learned potential PET-MAD choosing the steps (131 atoms): 554 s on 16 vCPUs (AMD EPYC).", "rev-vdW-DF2 single point of a molecule in our DFT code, with a search for lower electronic states (5 atoms): 12 s on 8 vCPUs (AMD EPYC).", "RPBE single point of a molecule in our DFT code, with a search for lower electronic states (5 atoms): 10 s on 8 vCPUs (AMD EPYC).", "HSE06-D3(BJ) single point of a molecule in our DFT code, with a search for lower electronic states (5 atoms): 21 s on 8 vCPUs (AMD EPYC).", "ωB97M-V single point of a molecule in our DFT code, with a search for lower electronic states (5 atoms): 65 s on 8 vCPUs (AMD EPYC).", "rev-vdW-DF2 single point in our DFT code, with a search for lower electronic states (126 atoms): 37 s on 16 vCPUs (AMD EPYC).", "RPBE single point in our DFT code, with a search for lower electronic states (126 atoms): 44 s on 16 vCPUs (AMD EPYC).", "HSE06-D3(BJ) single point in our DFT code, with a search for lower electronic states (126 atoms): 21 s on one H200.", "ωB97M-V single point in our DFT code, with a search for lower electronic states (126 atoms): 36 s on one H200.", "rev-vdW-DF2 single points on 3 structures in our DFT code, with a search for lower electronic states (131 atoms): 243 s on 16 vCPUs (AMD EPYC).", "RPBE single points on 3 structures in our DFT code, with a search for lower electronic states (131 atoms): 438 s on 16 vCPUs (Intel Xeon).", "HSE06-D3(BJ) single points on 3 structures in our DFT code, with a search for lower electronic states (131 atoms): 53 s on one H100.", "ωB97M-V single points on 3 structures in our DFT code, with a search for lower electronic states (131 atoms): 110 s on one H100.", "r²SCAN+rVV10 force constants by finite differences in our DFT code, 4 runs (126 to 131 atoms): 232 to 2,474 s each on 16 vCPUs (AMD EPYC, Intel Xeon).", "r²SCAN+rVV10 force constants by finite differences in our DFT code (5 atoms): 164 s on 8 vCPUs (AMD EPYC 9755)."]}